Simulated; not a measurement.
{"formula": "BiMnO3", "space_group": "Pnma", "property": "magnetic ordering temperature, exchange couplings and magnons", "method": {"name": "r²SCAN+U (U = 1.7 eV on Mn) fit to collinear orders' energies, with a classical Monte Carlo", "program": "The DFT code and UppASD 6.0.2", "known_error": "On oxides and fluorides with a U it was mostly too low, and came within a quarter of the measured ordering temperature for 7 of 9 in our first test but only 1 of 11 in a second, where it gave 0.1 to 2 times the measured one, and it was far too high for a ferromagnetic iodide."}, "notes": ["The couplings are from the energies of collinear orders, with the relaxed crystal held. 20 runs were made, in cells of up to 40 atoms. The k-meshes have 36 to 72 points.", "The Curie–Weiss temperature is much rougher than an ordering temperature, and can have the wrong sign where couplings compete.", "A coupling's neighbours are the number of such pairs that an atom of its first site has, on average.", "With the same couplings, quantum spins S would have mean-field and Curie–Weiss temperatures (S + 1)/S times as large as these classical ones.", "With a U the couplings and magnons may still be too strong. Classical spins order too low, which can hide that in the temperature.", "The values leave out spin–orbit coupling.", "The remaining notes are on the crystal's structure and ground state.", "The ground state's two gaps alone don't show whether spin–orbit coupling has inverted the bands.", "In our tests on oxides, the gap in r²SCAN with a U missed measured ones by 0.5 eV on average, and was about as often too wide as too narrow.", "r²SCAN+U can choose the wrong magnetic order, or give one to a crystal that really has none."], "caution": "Some of these results are doubtful; see the notes after them.", "values": {"curie_temperature_K": 246, "mean_field_temperature_K": 347, "curie_weiss_temperature_K": 347, "model_keeps_the_order": true, "magnon_bandwidth_meV": 90, "spin_wave_stiffness_meV_Å2": 113, "exchange_stiffness_pJ_per_m": 3.0, "mean_spins_with_what_they_induce_μB": {"Mn": 4.0}, "chief_couplings": [{"pair": "Mn–Mn", "distance_Å": 3.83, "neighbours": 2, "J_meV": 10.9}, {"pair": "Mn–Mn", "distance_Å": 3.97, "neighbours": 4, "J_meV": 16.9}]}, "measured": ["Measured on BiMnO3 (phase not stated): Curie temperature 110 K.", "Measured on BiMnO3 (perovskite): Curie temperature 105 K (bulk).", "Measured on BiMnO3 (perovskite): Curie temperature 105 K.", "Measured on BiMnO3 (monoclinic distorted perovskite): Curie-Weiss temperature 110 K (magnetic susceptibility).", "Measured on BiMnO3 (phase not stated): Curie-Weiss temperature 126 K."], "structure": {"cell": {"a": 5.671, "b": 7.669, "c": 5.569}, "sites": [["Bi", "4c", 0.0389, 0.25, 0.4972], ["Mn", "4a", 0, 0, 0], ["O", "4c", 0.4715, 0.25, 0.6014], ["O", "8d", 0.2116, 0.5457, 0.6713]], "relaxed_in": "r²SCAN+U (U = 1.7 eV on Mn)", "starting_structure": "a calculated one from the Materials Project"}, "ground_state": {"method": "r²SCAN+U", "program": "dft", "energy_above_hull_meV_per_atom": 32, "magnetic_order": "ferromagnetic"}, "notes_on_the_results": {"notes": ["They are fitted to E = −Σ J e·e over pairs of unit vectors, so a positive J favours parallel spins. There are 7 couplings, out to 6.8 Å, which take in those of longer bonds. Of the couplings, 5 are too small to tell from none, and taken as none. The fit misses the energies by 1.8 meV per spin, where those energies span 93 meV per spin. So large a misfit could hide weak couplings that matter, so the results are rough.", "All of one atom's couplings add up to: Mn +89.6 meV.", "In the model this order is stable against every small turn, so no spiral, canting or other order lies lower.", "The magnons are from linear spin-wave theory without anisotropy. Their stiffness is the geometric mean of three principal values that run from 80 to 140 meV Å².", "The remaining notes are on the crystal's structure and ground state.", "Another structure of this formula, one from the Materials Project in space group C2/c, lies 11 meV per atom below the crystal."]}, "run_times": {"this_property": ["r²SCAN+U single point, 19 runs (spin-polarised): from 10 s (20 atoms, 72 k-points) to 50 s (40 atoms, 36 k-points) on 16 vCPUs, summing to 8.5 min.", "r²SCAN+U single point (20 atoms, 72 k-points, spin-polarised): 25 s on 4 vCPUs (AMD EPYC).", "UppASD, classical Heisenberg Monte Carlo temperature scan with the model's ground state and spin waves (4 spins and 12 couplings per cell, supercells of some thousands of spins): 16 s on 16 vCPUs (Intel Xeon).", "Together these used 2.4 vCPU-hours."]}}